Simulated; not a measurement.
{"formula": "Mg5Rh3", "space_group": "Cmmm", "property": "plasma frequency and Fermi velocity", "method": {"name": "r²SCAN", "program": "The DFT code and BoltzTraP2 26.3.1", "known_error": "In our tests on 28 metals, its plasma frequencies missed the measured ones by 13% in the median and were mostly too high, most of all in the magnets Fe and FeSn, at 1.7 and 2.6 times the measured."}, "notes": ["BoltzTraP2 interpolated the bands from 1879 irreducible k-points. The sums over the Fermi surface are at 300 K, without spin–orbit coupling. The plasma frequency is Drude's, unscreened. All electrons are taken to have one mean free path λ, which isn't calculated. Correlations that make electrons heavier are left out."], "caution": "The crystal's structure or ground state is in some doubt; see the notes after the results.", "values": {"plasma_frequency_eV": 3.71, "rms_fermi_velocity_1e5_m_per_s": 6.14, "resistivity_times_mean_free_path_1e-16_ohm_m2": 23.9, "lowest_plasma_frequency_eV": 2.87, "highest_plasma_frequency_eV": 4.54, "resistivity_times_mean_free_path_along_best_axis_1e-16_ohm_m2": 17.8, "resistivity_times_mean_free_path_along_worst_axis_1e-16_ohm_m2": 36.4}, "structure": {"cell": {"a": 6.579, "b": 8.713, "c": 4.406}, "sites": [["Mg", "2a", 0, 0, 0], ["Mg", "4e", 0.25, 0.25, 0], ["Mg", "4h", 0.2828, 0, 0.5], ["Rh", "2b", 0.5, 0, 0], ["Rh", "4j", 0, 0.2303, 0.5]], "relaxed_in": "r²SCAN", "starting_structure": "a calculated one from the Alexandria database"}, "ground_state": {"method": "r²SCAN", "program": "dft", "energy_above_hull_meV_per_atom": 28, "magnetic_order": "none"}, "notes_on_the_results": {"notes": ["The plasma frequency is 4.54 eV along c, 3.54 along b and 2.87 along a, with a root mean square of 3.71. On their own k-mesh, these sums have 0.22 states per eV and atom at the Fermi level.", "The resistivity times λ is 17.8 × 10⁻¹⁶ Ω m² along c, 23.7 along b and 36.4 along a, with a harmonic mean of 23.9.", "The remaining notes are on the crystal's structure and ground state.", "Another structure of this formula, one from Alexandria in space group I4/mmm, lies 5 meV per atom below the crystal."]}, "run_times": {"this_property": ["r²SCAN single point with band energies (8 atoms, 360 k-points, bands at 112 k-points): 26 s on 4 vCPUs (Intel Xeon).", "r²SCAN single point with band energies, 6 runs (8 atoms, 360 k-points): from 6 s (bands at 320 k-points) to 64 s (bands at 1,879 k-points) on 16 vCPUs, summing to 1.8 min.", "BoltzTraP2, band interpolation and Boltzmann transport, 4 runs (8 atoms, 4 bands): from 10 s (275 irreducible k-points) to 23 s (1,879 irreducible k-points) on 4 vCPUs (Intel Xeon), summing to 61 s.", "Together these used 34 vCPU-minutes."]}}